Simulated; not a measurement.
{"formula": "Fr2TlInF6", "space_group": "Fm-3m", "property": "vacancy", "of": {"defect": "Tl vacancy", "charge": 0}, "method": {"name": "r²SCAN supercell, relaxed in a fixed cell", "program": "dft", "known_error": "In 25 pure metals the vacancy's energy was 0.3 eV from the measured one on average and up to 1.1 eV off, and five vacancies other than O's in compounds with a gap were 0.2 to 1.1 eV too low; no alloy or metallic compound was checked, and of magnetic compounds only two oxides, whose O vacancies were 0.3 and 0.9 eV too high."}, "notes": ["It is in a supercell of 60 atoms that repeats every 11.7 Å.", "In the compound the chemical potential of Tl is at most its element's, and wherever it is lower, the vacancy costs less by as much.", "Only the neutral defect was calculated, though in a crystal with a gap a charged one may cost less.", "The values leave out spin–orbit coupling.", "The remaining notes are on the crystal's structure and ground state.", "Nearly all the compounds of Fr from which the hull is built are copies of like elements' compounds, so a missing competing phase is likelier than usual.", "Without spin–orbit coupling, the gap in r²SCAN of a halide of Tl or Pb is typically about 10% too narrow.", "With spin–orbit coupling a gap in r²SCAN is usually too narrow, so it needn't be nearer the real one than the gap without."], "caution": "Some of these results are doubtful; see the notes after them.", "values": {"formation_energy_with_its_atom_put_in_its_element_eV": 2.99, "the_same_with_no_atom_moved_eV": 3.46, "element_as": "hcp Tl (space group P6_3/mmc)", "change_of_net_moment_muB": 1.0}, "structure": {"cell": {"a": 9.521}, "sites": [["Fr", "8c", 0.25, 0.25, 0.25], ["Tl", "4a", 0, 0, 0], ["In", "4b", 0.5, 0.5, 0.5], ["F", "24e", 0.2811, 0, 0]], "relaxed_in": "r²SCAN", "starting_structure": "a guess, made by putting other elements into another crystal's structure, with its cell estimated from like compounds, by learned potentials and a fit to DFT's volumes"}, "ground_state": {"method": "r²SCAN", "program": "dft", "energy_above_hull_meV_per_atom": 0, "magnetic_order": "none"}, "notes_on_the_results": {"notes": ["In the unrelaxed cell, electrons or holes crowd the bands, for which our own rough estimate has taken 0.21 eV off. Without such corrections, relaxing gains 0.69 eV.", "Relaxing moves the nearest atoms: 6 F by 0.09 Å outwards.", "The crystal's gap in r²SCAN is 4.69 eV, and the vacancy leaves 1.0 empty states about 0.1 eV above the valence band.", "Many real oxides, nitrides and halides trap a hole on one or two anions beside a cation's vacancy, and a functional without exact exchange tends to spread it. So such a vacancy's empty levels may lie much deeper in the gap, and nothing here shows that it is a shallow acceptor.", "A learned potential (PET-OMat) didn't learn Fr, so DFT started from the undistorted crystal. Other minima weren't looked for, and one may be lower."]}, "run_times": {"this_property": ["Choice of a supercell: 3 s on 16 vCPUs (AMD EPYC).", "r²SCAN relaxation in a fixed cell, 3 runs (5 k-points): from 2.0 min (60 atoms, 5 steps) to 4.5 min (59 atoms, 10 steps) on 16 vCPUs (Intel Xeon), summing to 9.9 min.", "r²SCAN single point, 6 runs: from 70 s (60 atoms, 18 k-points) to 2.5 min (59 atoms, 5 k-points, spin-polarised) on 16 vCPUs (Intel Xeon), summing to 10 min.", "r²SCAN single point, 2 runs (10 atoms): 8 s (30 k-points) and 14 s (108 k-points) on 4 vCPUs (Intel Xeon).", "Together these used 5.4 vCPU-hours.", "Its runs, timed or not, include those on the perfect crystal, but not any shared ones behind its element's energy."]}}